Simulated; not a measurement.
{"formula": "AgCdScCl6", "space_group": "P-31c", "property": "orbital make-up of the electronic states", "method": {"name": "r²SCAN+rVV10, with Löwdin's projections of the states", "program": "our DFT code", "known_error": "In our tests on 61 crystals, our DFT code and VASP agreed within 0.05 eV on a centre and 1 point on a share nine times in ten, but another choice of orbitals often changes a share by 10 to 60% of itself, and typically moves a centre by 0.1 eV, or by 0.3 for an early metal's d and 0.7 for a metal's p."}, "notes": ["Our DFT code projects the states on free atoms' orbitals, made orthogonal by Löwdin's method, and our own script averages over energy, so counts and shares are approximate.", "A shell's centre is the mean energy of the middle 80% of its filled states, over all its element's atoms, and its marks are the means around their 10% and 90% points. Its count includes its share of the bonds, so a formally empty shell has one too.", "In our tests against measurement (in arXiv:1505.05245 and arXiv:2007.11150), r²SCAN put the d states of Zn and Cd 1.6 to 3.2 eV too high.", "The shares of the highest filled and the lowest empty state are means over any states that are degenerate with them. Those within 0.3 eV can differ, since a flatter band nearby can outweigh that state.", "The rest of the states lies in shells that aren't named, such as most elements' outer s, or in no orbital, as between the atoms. Most metals' empty p shells aren't projected on, so their neighbours' counts and shares take in part of that weight.", "The d shell of Sc is wide enough to take in part of the neighbours' states, so its weight in the filled states can be too high.", "The remaining notes are on the crystal's structure and ground state.", "r²SCAN+rVV10 puts Cu's and Ag's filled d levels too high, so such a compound's gap is typically 1 to 2 eV too narrow, and can close."], "values": {"filled_shells": {"Ag 4d": {"electrons_per_atom": 9.9, "centre_eV": -1.44, "lower_mark_eV": -3.2, "upper_mark_eV": -0.3}, "Cd 4d": {"electrons_per_atom": 10.0, "centre_eV": -7.39, "lower_mark_eV": -7.5, "upper_mark_eV": -6.8}, "Sc 3d": {"electrons_per_atom": 1.5, "centre_eV": null, "lower_mark_eV": null, "upper_mark_eV": -1.3}, "Cl 3p": {"electrons_per_atom": 5.5, "centre_eV": -2.5, "lower_mark_eV": -4.0, "upper_mark_eV": -1.0}}, "shares_within_0.3_eV_of_the_valence_band_top_percent": {"Ag 4d": 53, "Cl 3p": 43, "Sc 3d": 2, "Cd 4d": 1, "the rest": 2}, "shares_within_0.3_eV_of_the_conduction_band_bottom_percent": {"Sc 3d": 82, "Cl 3p": 7, "the rest": 11}, "shares_of_the_highest_filled_state_percent": {"Ag 4d": 51, "Cl 3p": 46, "Sc 3d": 1, "Cd 4d": 1, "the rest": 2}, "shares_of_the_lowest_empty_state_percent": {"Sc 3d": 78, "Cl 3p": 4, "the rest": 17}}, "structure": {"cell": {"a": 6.504, "c": 11.801}, "sites": [["Ag", "2b", 0, 0, 0], ["Cd", "2c", "1/3", "2/3", 0.25], ["Sc", "2d", "2/3", "1/3", 0.25], ["Cl", "12i", 0.0153, 0.3584, 0.628]], "relaxed_in": "r²SCAN+rVV10", "starting_structure": "a calculated one from the Alexandria database"}, "ground_state": {"method": "r²SCAN+rVV10", "program": "our DFT code", "energy_above_hull_meV_per_atom": 12, "magnetic_order": "none"}, "notes_on_the_results": {"notes": ["Part of Sc 3d lies far down, among the s bands, which pull its lower mark down to −12.0 eV, and can pull its centre too, which comes out at −3.56 eV, so neither is given as a value.", "Energies are from the valence-band top, and states are counted down to −12 eV, or −17 for Cd 4d, Sc 3d and Cl 3p. A shell may have gaps between its marks, so its centre is a mean and needn't be a level. Weight in a distant band can pull a mark far out, and the centre too."]}, "run_times": {"this_property": ["Our DFT code, r²SCAN+rVV10 single point with density of states (18 atoms, 75 k-points, 500-point k-mesh for the density of states): 28 s on 16 vCPUs (Intel Xeon)."]}}